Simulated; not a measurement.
{"material": "amorphous Ti₀.₇Al₀.₃O₁.₁₃N₀.₄₈ on GaN", "family": "amorphous insulators on GaN and silicon carbide", "design": {"channel": "GaN", "host": "Ti", "guest": "Al", "share": 0.3, "nitrogen": 0.3}, "what": "one cell of amorphous Ti₀.₇Al₀.₃O₁.₁₃N₀.₄₈", "formula": "Al13Ti30N21O48", "method": "Quenched from the melt with the learned potential PET-MAD, which also gave the vibrations, and relaxed with its cell in r²SCAN (our DFT code). The gap with vibrations is from one snapshot, so its difference from the gap at rest is noisy. A gap is at Γ. It passes over one filled level for every 20 anions, and up to as many empty ones that are spread over fewer than ten atoms. The optical permittivity is from r²SCAN in VASP.", "check_against_measurements": {"summary": "Barriers for holes were compared with 18 photoemission values from three groups, mostly of simple oxides on GaN. A change of insulator within one group's values was 0.63 eV off, against 1.03 eV for predicting no change, but among the metal oxides alone it was hardly better than predicting no change. Barriers for electrons failed the same check (1.6 eV off, no better than no change), and oxynitrides, the interface's own dipole and the other properties are unchecked.", "properties": {"barrier for holes": {"bar": "missed, with an error in a change of 0.63 eV, where 0.5 was allowed and predicting no change gives 1.03", "least_change_taken_as_resolved": "0.65 eV"}}, "failed": {"barrier for electrons": "an error in a change of 1.63 eV, against a bar of 0.50 and 1.60 for predicting no change"}}, "known_limit": "Against 12 measured cases on GaN and SiC, ten of this method's conduction edges were within about 0.8 eV, as often high as low. MgO's was about 3 eV too low, and that of an oxide of Al and Ti 1.5 eV too high. So a change in the barrier for electrons between insulators was no better than predicting none.", "caveats": ["By our own rule, a cell is partly crystallised if its cations' strongest Bragg peak is over half a perfect crystal's. Glassy ones have 0.15 to 0.4 of it, and some lie between.", "The hybrid's gaps of these glasses can miss those of real films by about 2 eV either way. Silica's is 9.9 eV against a measured 8.9 (Afanas'ev and Stesmans, 2000), and MgO's barriers on GaN are 2.3 eV for holes and 0.1 for electrons, against a measured 1.2 and 2.8 (Supardan and colleagues, 2019)."], "quench_ps": 14.4, "partly_crystallised": false, "gap_ev": {"r2scan": 2.289, "hse06": 3.265, "dielectric_dependent_pbe0": 3.517, "dielectric_dependent_pbe0_with_vibrations": 3.509}, "cations": {"Al": {"anions_around": 4.231, "median_bond_angstrom": 1.8}, "Ti": {"anions_around": 5.167, "median_bond_angstrom": 1.953}}, "largest_force_left_ev_angstrom": 0.06, "structure_from_learned_potential": {"lattice_angstrom": [[11.09, 0.0, 0.0], [0.0, 11.09, 0.0], [0.0, 0.0, 11.09]], "sites_fractional": [["N", 0.7722, 0.385, 0.8595], ["O", 0.6762, 0.5442, 0.0826], ["Ti", 0.4616, 0.4882, 0.3317], ["Ti", 0.3457, 0.2582, 0.4029], ["Al", 0.1647, 0.0913, 0.219], ["O", 0.0398, 0.8876, 0.02], ["N", 0.937, 0.8435, 0.4961], ["Ti", 0.3248, 0.5729, 0.0486], ["Ti", 0.4972, 0.3146, 0.1265], ["O", 0.9804, 0.283, 0.685], ["Al", 0.0097, 0.0388, 0.9716], ["O", 0.7286, 0.9948, 0.401], ["Ti", 0.4059, 0.8249, 0.94], ["Al", 0.9281, 0.8047, 0.1201], ["Ti", 0.3938, 0.3118, 0.7319], ["Al", 0.5793, 0.5012, 0.6201], ["Ti", 0.6289, 0.1086, 0.4649], ["O", 0.0898, 0.5424, 0.3084], ["Ti", 0.3552, 0.6172, 0.7534], ["O", 0.3937, 0.5534, 0.9023], ["O", 0.4288, 0.6496, 0.3287], ["O", 0.0926, 0.03, 0.3468], ["Ti", 0.8594, 0.3266, 0.2785], ["Ti", 0.0398, 0.8661, 0.3553], ["O", 0.3676, 0.469, 0.6526], ["O", 0.4188, 0.8832, 0.5679], ["O", 0.0761, 0.1227, 0.0952], ["Al", 0.1788, 0.8385, 0.0986], ["O", 0.4266, 0.4737, 0.1474], ["O", 0.7313, 0.4441, 0.2922], ["O", 0.4911, 0.3095, 0.292], ["N", 0.8849, 0.3982, 0.1162], ["O", 0.6296, 0.7898, 0.4941], ["O", 0.5645, 0.7708, 0.9695], ["Ti", 0.6285, 0.8619, 0.1105], ["Ti", 0.4099, 0.0698, 0.5886], ["Ti", 0.7611, 0.6039, 0.2081], ["O", 0.6057, 0.8674, 0.759], ["N", 0.8856, 0.8822, 0.2663], ["N", 0.8196, 0.6387, 0.3906], ["N", 0.9134, 0.3787, 0.4443], ["Ti", 0.9116, 0.2749, 0.8319], ["O", 0.7722, 0.6413, 0.8528], ["O", 0.8592, 0.1688, 0.2276], ["N", 0.3011, 0.7428, 0.0434], ["O", 0.78, 0.1858, 0.7196], ["Ti", 0.9555, 0.831, 0.6666], ["Ti", 0.4468, 0.1045, 0.9223], ["O", 0.2528, 0.3451, 0.8242], ["O", 0.0808, 0.075, 0.8328], ["Ti", 0.4081, 0.0286, 0.1856], ["N", 0.8335, 0.9017, 0.7601], ["N", 0.4875, 0.9104, 0.2648], ["N", 0.623, 0.0941, 0.8834], ["O", 0.367, 0.7789, 0.7824], ["Al", 0.2741, 0.5202, 0.5327], ["Al", 0.9768, 0.2511, 0.0884], ["N", 0.7826, 0.8353, 0.0294], ["Al", 0.1169, 0.1058, 0.4899], ["O", 0.2972, 0.1559, 0.2733], ["N", 0.5626, 0.352, 0.6879], ["Ti", 0.0347, 0.5014, 0.1616], ["N", 0.4244, 0.1769, 0.0779], ["O", 0.4734, 0.9605, 0.0345], ["O", 0.7467, 0.5105, 0.6276], ["N", 0.2316, 0.0302, 0.5873], ["N", 0.3213, 0.4329, 0.401], ["O", 0.0847, 0.7834, 0.2126], ["O", 0.5217, 0.6407, 0.674], ["O", 0.4809, 0.2784, 0.8831], ["Ti", 0.7703, 0.4992, 0.4521], ["Ti", 0.7248, 0.7892, 0.8789], ["Ti", 0.1382, 0.4373, 0.8878], ["Ti", 0.6419, 0.2765, 0.8041], ["N", 0.6793, 0.0264, 0.1486], ["O", 0.1714, 0.2495, 0.4469], ["Al", 0.8002, 0.024, 0.2606], ["Ti", 0.6993, 0.0164, 0.7434], ["O", 0.9611, 0.115, 0.521], ["Al", 0.0648, 0.5614, 0.6811], ["O", 0.9483, 0.6663, 0.676], ["Al", 0.8291, 0.5262, 0.7663], ["O", 0.3088, 0.9723, 0.8968], ["O", 0.6574, 0.292, 0.0672], ["O", 0.2838, 0.6695, 0.5872], ["Al", 0.7508, 0.4207, 0.0228], ["Ti", 0.2519, 0.8363, 0.5726], ["O", 0.3707, 0.2444, 0.5716], ["Ti", 0.8741, 0.2384, 0.5652], ["O", 0.1288, 0.8613, 0.7042], ["N", 0.5876, 0.0611, 0.6174], ["O", 0.462, 0.1121, 0.4266], ["O", 0.3713, 0.1246, 0.7568], ["O", 0.19, 0.823, 0.4316], ["O", 0.9137, 0.64, 0.1381], ["O", 0.2499, 0.9683, 0.157], ["Ti", 0.5328, 0.7771, 0.3475], ["O", 0.0378, 0.3116, 0.945], ["O", 0.9833, 0.4764, 0.7934], ["O", 0.1205, 0.49, 0.5527], ["Ti", 0.7185, 0.1298, 0.0288], ["Ti", 0.0813, 0.3962, 0.3931], ["Al", 0.5424, 0.7958, 0.632], ["N", 0.8789, 0.1469, 0.9694], ["N", 0.167, 0.5065, 0.0441], ["O", 0.1856, 0.5788, 0.7834], ["Ti", 0.2075, 0.0104, 0.7653], ["O", 0.5799, 0.499, 0.4599], ["N", 0.6639, 0.7457, 0.2434], ["N", 0.0439, 0.3293, 0.2401], ["O", 0.7258, 0.2394, 0.4711], ["Ti", 0.7927, 0.8089, 0.4075]]}, "structure_after_r2scan": {"lattice_angstrom": [[10.926, 0.164, 0.014], [0.164, 11.208, -0.013], [0.014, -0.013, 11.186]], "sites_fractional": [["N", 0.7732, 0.3755, 0.8648], ["O", 0.6744, 0.5438, 0.0842], ["Ti", 0.4634, 0.4822, 0.3305], ["Ti", 0.3448, 0.2562, 0.405], ["Al", 0.164, 0.0951, 0.2217], ["O", 0.0415, 0.8893, 0.0246], ["N", 0.9335, 0.8541, 0.4913], ["Ti", 0.3245, 0.5714, 0.044], ["Ti", 0.4913, 0.3099, 0.1283], ["O", 0.9729, 0.292, 0.6908], ["Al", 0.0137, 0.0388, 0.9772], ["O", 0.7223, 0.9951, 0.3998], ["Ti", 0.4051, 0.8258, 0.9409], ["Al", 0.9314, 0.8017, 0.1226], ["Ti", 0.3918, 0.3113, 0.7293], ["Al", 0.5708, 0.4964, 0.6197], ["Ti", 0.6286, 0.1128, 0.4686], ["O", 0.0923, 0.5396, 0.3053], ["Ti", 0.3569, 0.62, 0.7539], ["O", 0.3962, 0.5494, 0.9006], ["O", 0.4343, 0.6429, 0.3203], ["O", 0.0884, 0.0355, 0.3467], ["Ti", 0.8623, 0.3254, 0.2796], ["Ti", 0.041, 0.8713, 0.3556], ["O", 0.3794, 0.473, 0.6495], ["O", 0.4189, 0.8856, 0.5774], ["O", 0.0825, 0.1278, 0.0928], ["Al", 0.1809, 0.8382, 0.1045], ["O", 0.4196, 0.4671, 0.1459], ["O", 0.7329, 0.4458, 0.2938], ["O", 0.4944, 0.305, 0.2922], ["N", 0.8864, 0.3969, 0.116], ["O", 0.6274, 0.7899, 0.4892], ["O", 0.5686, 0.7729, 0.9646], ["Ti", 0.6333, 0.8593, 0.1047], ["Ti", 0.4091, 0.0694, 0.5914], ["Ti", 0.7605, 0.6023, 0.208], ["O", 0.6087, 0.8651, 0.7551], ["N", 0.884, 0.8816, 0.2644], ["N", 0.8174, 0.6389, 0.3916], ["N", 0.9156, 0.3757, 0.4433], ["Ti", 0.9099, 0.2548, 0.835], ["O", 0.7709, 0.6369, 0.8429], ["O", 0.8488, 0.1693, 0.244], ["N", 0.3053, 0.7419, 0.0454], ["O", 0.7809, 0.1781, 0.7263], ["Ti", 0.9607, 0.843, 0.6614], ["Ti", 0.4441, 0.1014, 0.9227], ["O", 0.248, 0.3506, 0.8134], ["O", 0.073, 0.0807, 0.8343], ["Ti", 0.4068, 0.0247, 0.1848], ["N", 0.836, 0.9019, 0.7649], ["N", 0.4821, 0.9072, 0.2675], ["N", 0.6231, 0.0885, 0.8873], ["O", 0.3671, 0.7773, 0.7863], ["Al", 0.2773, 0.5226, 0.5336], ["Al", 0.9884, 0.2608, 0.0831], ["N", 0.7861, 0.8282, 0.0263], ["Al", 0.1165, 0.108, 0.4885], ["O", 0.2995, 0.1548, 0.2732], ["N", 0.5654, 0.348, 0.6894], ["Ti", 0.0363, 0.5008, 0.1602], ["N", 0.4223, 0.1747, 0.0743], ["O", 0.473, 0.9579, 0.036], ["O", 0.7467, 0.5012, 0.6279], ["N", 0.2303, 0.0327, 0.5871], ["N", 0.3232, 0.4309, 0.4029], ["O", 0.0857, 0.7816, 0.2143], ["O", 0.5251, 0.6416, 0.6727], ["O", 0.4772, 0.2712, 0.8772], ["Ti", 0.7698, 0.5008, 0.453], ["Ti", 0.7295, 0.7853, 0.8733], ["Ti", 0.1315, 0.4443, 0.8802], ["Ti", 0.6411, 0.2716, 0.806], ["N", 0.679, 0.0235, 0.1464], ["O", 0.1715, 0.2493, 0.4464], ["Al", 0.7959, 0.024, 0.2628], ["Ti", 0.6983, 0.0124, 0.7466], ["O", 0.9621, 0.1176, 0.5313], ["Al", 0.0654, 0.5704, 0.6768], ["O", 0.9617, 0.6866, 0.6609], ["Al", 0.8202, 0.5084, 0.7706], ["O", 0.306, 0.9726, 0.8965], ["O", 0.6534, 0.2925, 0.0681], ["O", 0.2851, 0.6722, 0.5859], ["Al", 0.7478, 0.4173, 0.0262], ["Ti", 0.2528, 0.8402, 0.5742], ["O", 0.3693, 0.2444, 0.5736], ["Ti", 0.8732, 0.2438, 0.5685], ["O", 0.132, 0.8697, 0.7059], ["N", 0.5888, 0.0619, 0.6192], ["O", 0.4606, 0.1113, 0.431], ["O", 0.3661, 0.1222, 0.757], ["O", 0.1932, 0.8309, 0.4316], ["O", 0.9149, 0.638, 0.14], ["O", 0.2474, 0.9678, 0.1612], ["Ti", 0.532, 0.7724, 0.3432], ["O", 0.035, 0.3156, 0.9372], ["O", 0.9823, 0.4942, 0.7882], ["O", 0.1227, 0.492, 0.5524], ["Ti", 0.714, 0.1293, 0.0314], ["Ti", 0.0831, 0.3977, 0.3918], ["Al", 0.5463, 0.793, 0.6299], ["N", 0.8783, 0.1447, 0.9783], ["N", 0.164, 0.5088, 0.0368], ["O", 0.1877, 0.5823, 0.7795], ["Ti", 0.2063, 0.0177, 0.7651], ["O", 0.5786, 0.4964, 0.4611], ["N", 0.6661, 0.7476, 0.2391], ["N", 0.0503, 0.328, 0.2385], ["O", 0.7227, 0.2419, 0.4823], ["Ti", 0.7927, 0.81, 0.404]]}, "run_times": ["r²SCAN and HSE06 on the channel's crystal in our DFT code (4 atoms): 11 s on 16 vCPUs (Intel Xeon).", "melt, quench and vibrations of the glass with PET-MAD, 6 runs (112 atoms): 1,492 to 2,085 s each on 4 vCPUs (AMD EPYC, Intel Xeon).", "r²SCAN relaxation of the glass in our DFT code, 6 runs (112 atoms): 224 to 932 s each on 16 vCPUs (Intel Xeon).", "levels of the glass in our DFT code, once with HSE06 and twice with dielectric-dependent PBE0, 6 runs (112 atoms): 419 to 773 s each on 16 vCPUs (Intel Xeon).", "melt and quench of the insulator on the channel with PET-MAD, 10 runs (296 atoms): 1,299 to 1,741 s each on 16 vCPUs (AMD EPYC).", "r²SCAN relaxation of the stack in our DFT code, 10 runs (386 atoms): 446 to 1,219 s each on 16 vCPUs (Intel Xeon)."]}